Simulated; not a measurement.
{"material": "amorphous Ti₈₈Mg₁₂ oxide", "nominal_atomic_percent": {"Mg": 4.17, "O": 65.28, "Ti": 30.56}, "how_its_cells_were_made": "The learned potential PET-MAD-S 1.6 cooled 6 melts of about 99 atoms (starting temperature 2900 to 3300 K) at 64 to 72 K/ps, with its pressure corrected to DFT's, to 45% of their starting temperature, and then to 300 K in a few ps. VASP, in r²SCAN+rVV10 without spin, then relaxed each glass's atoms and volume at 0 K. Springs kept the hot anions from pairing. So fast a quench leaves more disorder than a real glass has, and the composition may really crystallise or unmix.", "cell": "Number 2 of 6. One cell's values scatter about the glass's.", "atoms_in_the_cell": {"Mg": 4, "O": 64, "Ti": 30}, "structure": {"method": "A learned potential's quench, last relaxed in r²SCAN+rVV10 by our DFT code.", "cubic_cell_side_angstrom": 10.475, "positions_angstrom": {"Mg": [[5.71, 8.77, 1.26], [7.13, 3.99, 10.42], [3.74, 7.05, 6.37], [7.28, 0.7, 9.19]], "O": [[8.69, 8.76, 4.94], [7.08, 7.89, 2.55], [8.26, 2.18, 2.7], [4.5, 2.63, 8.28], [10.45, 1.31, 4.35], [7.98, 0.79, 5.07], [3.66, 3.86, 0.98], [5.99, 9.7, 4.58], [7.26, 6.05, 0.46], [3.51, 3.08, 4.26], [2.33, 1.82, 9.75], [0.42, 3.25, 9.34], [9.5, 3.27, 6.26], [5.62, 4.84, 9.41], [5.94, 8.4, 9.83], [8.57, 9.76, 9.38], [4.19, 9.2, 2.51], [6.23, 3.97, 1.82], [7.85, 5.58, 3.56], [0.89, 9.82, 8.91], [2.85, 0.79, 7.23], [7.49, 3.51, 5.08], [3.19, 0.36, 4.29], [4.41, 0.5, 0.29], [4.85, 1.92, 2.51], [9.13, 4.1, 0.68], [6.66, 10.44, 2.02], [6.16, 4.48, 6.82], [5.11, 1.46, 5.81], [1.06, 5.31, 0.2], [9.13, 10.09, 2.81], [9.96, 3.8, 3.54], [10.08, 1.16, 0.66], [10.23, 6.51, 2.61], [2.85, 4.54, 8.87], [7.6, 6.82, 8.12], [3.64, 5.12, 6.23], [9.14, 6.22, 5.74], [1.18, 3.12, 1.53], [6.53, 6.92, 5.59], [4.0, 9.06, 6.42], [5.56, 0.27, 8.3], [7.01, 2.02, 0.08], [0.88, 9.26, 3.44], [1.92, 7.54, 7.12], [0.05, 8.73, 0.67], [2.91, 5.2, 3.15], [3.6, 7.53, 4.41], [3.46, 9.45, 8.88], [1.95, 0.39, 1.61], [4.88, 6.98, 8.01], [8.35, 4.17, 8.69], [0.03, 1.46, 7.81], [0.28, 5.15, 7.8], [9.8, 6.78, 9.9], [5.32, 5.19, 3.74], [1.9, 3.06, 6.12], [4.96, 6.73, 1.64], [0.88, 9.78, 6.08], [0.99, 5.67, 5.1], [9.77, 7.99, 7.43], [2.22, 7.44, 1.49], [7.43, 1.72, 7.46], [6.87, 9.21, 7.0]], "Ti": [[9.96, 2.89, 1.72], [10.22, 9.97, 4.64], [6.56, 5.18, 5.02], [6.64, 5.96, 2.14], [0.49, 3.14, 7.33], [7.72, 3.45, 7.09], [5.04, 8.89, 8.22], [3.46, 6.89, 2.66], [0.56, 6.89, 1.04], [7.55, 9.36, 3.44], [0.28, 10.06, 1.87], [3.35, 1.65, 5.57], [9.87, 4.94, 9.59], [0.35, 6.57, 6.71], [3.92, 0.99, 8.94], [4.48, 4.4, 8.05], [3.68, 0.43, 1.93], [8.92, 2.33, 4.5], [4.44, 3.78, 2.59], [2.18, 3.77, 10.41], [6.58, 0.43, 6.24], [2.53, 4.53, 4.97], [0.61, 1.2, 9.53], [4.22, 9.3, 4.52], [9.85, 8.66, 9.21], [6.67, 1.78, 1.81], [9.71, 5.54, 4.02], [7.94, 7.7, 6.46], [6.31, 6.61, 9.29], [2.07, 9.46, 7.37]]}}, "density": {"method": "The volume that VASP's r²SCAN+rVV10 gave after the learned potential's quench.", "known_error": "It was 4% from the measured density (root mean square) in 45 oxide glasses and dense films.", "g_per_cm3": 3.69}, "thermal_conductivity": {"method": "Calculated by the harmonic theory of Allen and Feldman, in r²SCAN+rVV10 without spin, by our plane-wave PAW DFT code. That relaxed the cell's atoms again at its volume, to 0.003 eV/Å, and found its force constants by perturbation theory, at 500 eV and Γ. They were interpolated to 4×4×4 wavevectors, with the long-ranged forces of the Born charges. A mode's diffusivity sums its couplings to the others by the heat flux, and we gave that sum's delta function a Gaussian's standard deviation of 1.3 meV, which is four spacings of the lower half of the modes. The modes have Bose–Einstein statistics, and the structure is frozen at every temperature. Anharmonicity, the long free paths of sound waves, any electrons' heat and a film's interfaces are left out.", "known_error": "It usually reads low, and it failed its check on films. For about 55 bulk oxide glasses at room temperature, it gave a median 0.8 of the measured value, and 0.65 to 1.1 for eight in ten. About a quarter of those were measured as diffusivities, which we multiplied by our own heat capacities. For 19 oxide and nitride films the median was 0.8 too, but that range was 0.5 to 1.6, and it predicted the changes between one laboratory's films no better than assuming none. In–Zn and In–Ga–Zn oxides read 0.45 to 0.75, and no oxide of Hf or Zr could be checked. Other temperatures are nearly unchecked, and the cold values can be much lower still, as Si₃N₄'s was at 100 K.", "at_300_k_w_per_m_k": 1.17, "along_x_y_and_z_at_300_k_w_per_m_k": [1.04, 1.29, 1.18], "by_temperature_w_per_m_k": {"100 K": 0.529, "150 K": 0.778, "200 K": 0.955, "250 K": 1.08, "300 K": 1.17, "400 K": 1.28, "500 K": 1.35, "600 K": 1.39}}, "dielectric_response": {"method": "Perturbation theory in r²SCAN+rVV10 by our DFT code, on a shifted 2×2×2 mesh, with the ions' part from the harmonic modes at Γ. One soft mode can dominate that part in a cell.", "known_error": "These weren't themselves checked against measurements. In 356 oxide cells both constants were a median 2% above those of a method in VASP, whose static constant erred by about 25% against measured oxides. That one was 1.6 to 1.8 times too high for five of nine films with much La or Zr, and only 0.4 to 0.6 of the four highest measured constants, those of Nb₂O₅, SrTa₂O₆, LaLuO₃ and a bismuth borate.", "electronic_dielectric_constant": 5.07, "static_dielectric_constant": 24.9, "mean_born_charges_e": {"Mg": 2.32, "O": -2.58, "Ti": 5.19}}, "run_times": ["r²SCAN+rVV10 relaxation, perturbation theory with a field and Allen–Feldman sums in our DFT code (98 atoms): 490 s on 16 vCPUs (AMD EPYC)."]}